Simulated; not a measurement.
{"formula": "K2SrP4O12", "space_group": "I-4", "property": "point defect", "of": {"defect": "Li on Sr's site"}, "method": {"name": "r²SCAN supercell at one k-point, searched from several starting structures in PBEsol, corrected for its size, and set against HSE06's band edges", "program": "VASP 6.6.1, with our DFT code for the band edges and the permittivity, and pydefect 0.10.1 for the correction", "known_error": "Twenty-four acceptors' levels were 0.26 eV from measured ones on average, and mostly too deep, and localised holes were up to 0.8 eV too deep; formation energies were 0.5 eV off for Schottky and Frenkel pairs, nearly all in halides, and a like calculation of neutral oxygen vacancies was 0.8 eV off."}, "notes": ["Charges from +1 to −1 were calculated, in a supercell of 76 atoms whose images lie 10.5 Å apart. There, at one k-point, VASP relaxed eight defect structures with PBEsol, and then, with r²SCAN, the best at each charge that the defect held. A relaxation stops, often at its first step in the second functional, once it is predicted to gain under 4 meV more in the first or 8 meV in the second, and that gain is counted. One that runs out of steps may have up to 50 meV left. The size correction (after Kumagai and Oba) uses a static permittivity of 5.5 to 6.1 by axis.", "Places off the site weren't searched at a charge of −1, and so small an ion may lie lower at one. Only the nearest neighbours are listed, so longer bonds may be left out. HSE06 often makes so wide a gap too narrow, by a few tenths of an eV or, in the widest, by over 2 eV, so levels may lie further from one edge or both than is given, and one just inside the true gap may be missed. The edges' error also passes into the formation energies of charged states, and of those with a shallow or localised carrier.", "The remaining notes are on the crystal's structure and ground state.", "The gap in r²SCAN is typically 20 to 30% too narrow, by our tests."], "caution": "Some of these results are doubtful; see the notes after them.", "values": {"host_band_gap_eV": 7.64, "stable_charges": [0, -1], "further_charges_may_be_stable": true, "transition_levels": [{"charges": "0/-1", "above_valence_band_eV": 2.15, "below_conduction_band_eV": 5.5, "kind": "hole localised at the defect"}], "formation_energy_with_fermi_level_at_valence_band_top_eV": {"0": 1.42, "-1": 3.56}, "formation_energy_with_fermi_level_in_mid_gap_eV": -0.26, "growth_for_these_energies": {"favours_the_defect": "most", "chemical_potentials_from_elements_at_0_K_eV": {"Li": -4.41, "Sr": -8.95}, "in_equilibrium_with": ["O₂ gas at 1000 K and 1 bar", "solid KPO₃ from the Materials Project", "solid P₂O₅ from the Materials Project", "solid KLiP₂O₆ from the Materials Project"]}, "unpaired_electrons": {"0": 1, "-1": 0}, "capture_of_a_carrier": {"charge_before": 0, "captures": "electron", "zero_phonon_line_eV": 5.49, "relaxation_energy_eV": 1.54, "mean_phonon_energy_meV": 94, "huang_rhys_factor": 16.3, "classical_barrier_to_nonradiative_capture_eV": 2.55, "emission_peak_if_radiative_eV": 3.96, "emission_width_at_300_K_eV": 0.92}}, "structure": {"cell": {"a": 7.441, "c": 10.164}, "sites": [["K", "4e", 0, 0, 0.1737], ["Sr", "2c", 0, 0.5, 0.25], ["P", "8g", 0.1586, 0.2193, 0.5338], ["O", "8g", 0.0535, 0.8045, 0.5651], ["O", "8g", 0.1134, 0.6926, 0.0415], ["O", "8g", 0.1887, 0.7521, 0.3369]], "relaxed_in": "r²SCAN", "starting_structure": "a measured one from the Crystallography Open Database"}, "ground_state": {"method": "r²SCAN", "program": "our DFT code", "energy_above_hull_meV_per_atom": 0, "magnetic_order": "none"}, "notes_on_the_results": {"notes": ["Aligned by the mean electrostatic potential, HSE06's valence-band top lies 0.84 eV below r²SCAN's, and its conduction-band bottom 0.27 eV above r²SCAN's, whose gap is 6.53 eV with the supercell's settings. Unless it is said below, a deep level stays put while those edges move, so its depth changes by that edge's shift.", "At the level (0/−1) the hole is localised on a single O (one with 2 K and 1 P neighbours). Its energy is taken from the orbital that it empties, in the distorted cell with that orbital filled, since r²SCAN would spread it out, and moves with the valence-band top from r²SCAN to HSE06. It isn't known whether the defect can turn positive, since no starting structure put a second hole into the first one's distortion.", "At a charge of −1, it has 4 O at 2.03 to 2.16 Å, where Sr had 8 O at 2.50 to 2.69 Å, and lies 1.1 Å off the site. At a charge of 0 the defect has the localised hole. 81% of its orbital is on one O, with 15% in all on two more O nearby. The first O's bond to P, of 1.48 Å, lengthens by 0.09 Å, and its 2 bonds to K, of 2.74 to 2.78 Å, lengthen by between 0.24 and 0.28 Å.", "At a charge of 0 the defect can capture an electron from the conduction-band bottom, which frees 5.49 eV. The atoms then move, by 3.2 amu^½ Å in mass-weighted distance, and give 1.54 eV to phonons, so the emission peaks at 3.96 eV. Of that relaxation, 0.46 eV is the correction for the cell's size, mostly for the ions' polarisation beyond it. The motion and its forces are only those within the cell. By the forces that set off that motion, the phonons' mean energy is 94 meV, and so the Huang–Rhys factor is 16. That makes the band 0.90 eV wide at half its height in the cold, and 0.92 eV at 300 K. The two states' parabolas cross 2.6 eV up, which is the classical barrier to capture without light. Any error in HSE06's gap passes into these energies. Stiff modes rule the phonons' mean energy, so the Huang–Rhys factor is a lower bound. The electron is taken from its band's edge, though by this method it first traps itself in this crystal, by 1.46 eV, which would lower the zero-phonon line by as much. In our tests in GaN, this method's emission peaks were 0.15 to 0.9 eV too low.", "By this method a hole also traps itself in the perfect crystal, by 1.27 eV, so no more than the rest of its depth binds it to the defect.", "O₂ is taken as no richer than at 1000 K and 1 bar, and all else is at 0 K. With the Fermi level less than 4.08 eV below the conduction-band bottom its energy is below zero, so it would form until it had pushed the Fermi level back."]}, "run_times": {"this_property": ["Our DFT code, r²SCAN single point (19 atoms, 45 k-points): 7 s on 4 vCPUs (Intel Xeon).", "Our DFT code, HSE06 single point with band energies (19 atoms, 16 k-points, bands at 1 k-point): 42 s on 16 vCPUs (Intel Xeon).", "Our DFT code, r²SCAN single point with band energies (19 atoms, 4×4×4 k-mesh, bands at 4 k-points): 13 s on 4 vCPUs (Intel Xeon).", "Our DFT code, r²SCAN DFPT Γ-point phonons, permittivity and Born charges with their ground state (19 atoms, 45 k-points): 7.2 min on 16 vCPUs (Intel Xeon).", "pydefect, finite-size charge corrections, 16 runs: 2 to 4 s each on 4 vCPUs (AMD EPYC), summing to 46 s.", "Its runs, timed or not, include those on the perfect crystal, and any on an element, but not those behind its hull of competing phases."]}}